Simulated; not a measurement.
{"formula": "Ta2MnRu3", "space_group": "P4/mmm", "property": "magnetic moments under pressure", "method": {"name": "r²SCAN, from cells of slightly less and more volume with the shape and atoms relaxed, at 0 K", "program": "dft", "known_error": "In our tests of r²SCAN on three strongly magnetic metals, the net moment's fall with pressure was within 12% of the measured one in two of them, but three times too small in YFe₂, and in 29 crystals whose d ln m/d ln V was 1 or more, another meta-GGA found no magnetic order in half, and typically differed by a factor of two in the rest."}, "notes": ["The values leave out spin–orbit coupling.", "The remaining notes are on the crystal's structure and ground state.", "r²SCAN can give a metal moments that are too large, or that the real one lacks, and can choose the wrong order."], "caution": "The crystal's structure or ground state is in some doubt; see the notes after the results.", "values": {"log_moment_slope_with_log_volume": 0.81, "hydrostatic_bulk_modulus_GPa": 211}, "structure": {"cell": {"a": 3.154, "c": 9.21}, "sites": [["Ta", "2g", 0, 0, 0.3221], ["Mn", "1a", 0, 0, 0], ["Ru", "1d", 0.5, 0.5, 0.5], ["Ru", "2h", 0.5, 0.5, 0.1695]], "relaxed_in": "r²SCAN", "starting_structure": "a calculated one from the Alexandria database"}, "ground_state": {"method": "r²SCAN", "program": "dft", "energy_above_hull_meV_per_atom": 0, "magnetic_order": "antiferromagnetic", "kind_of_order_is_decided_in_this_method": false}, "notes_on_the_results": {"notes": ["With 2% less and more volume (steps of 0.02 in ln V), and the shape and atoms relaxed, in the same magnetic order, the pressure changes by +4.47 and −3.96 GPa, which is a bulk modulus of 211 GPa. Each 1% of volume changes a by 0.29% and c by 0.41%.", "The integral of the spin density's size, which is 0.86 μB per atom, changes by −1.52% when squeezed and by +1.72% when stretched, so d ln m/d ln V is 0.81.", "The remaining notes are on the crystal's structure and ground state.", "The magnetic order is undecided, since the lowest states are too close to rank with confidence."]}, "run_times": {"this_property": ["r²SCAN relaxation in a fixed cell, 5 runs (12 atoms, 484 k-points, spin-polarised): from 18 s to 35 s (both of those: 4 steps) on 16 vCPUs (AMD EPYC), summing to 2.1 min."]}}